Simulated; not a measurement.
{"formula": "ScHf2Sn2", "space_group": "P4/mbm", "property": "Mössbauer parameters", "of": {"nucleus": "119Sn"}, "method": {"name": "r²SCAN", "program": "dft", "known_error": "In our tests its isomer shifts missed 27 measured ones by 0.12 mm/s on average, and its splittings were typically a quarter off, and too large for tin(II)."}, "notes": ["The parameters are for atoms at rest. Velocities are for the γ ray of 23.87 keV. The splitting has the sign of eQVzz, for the excited level's tabulated quadrupole moment Q of −132 mb (Stone, IAEA, INDC(NDS)-0833, 2021).", "The hyperfine field rests on the calculated magnetic order, leaves out its orbital and dipolar parts, and isn't given as a value. At Sb in Pd₂MnSb it was 15% too large (Phys. Rev. C 13, OSTI 7362589).", "The isomer shift is against CaSnO₃ or SnO₂, from the density at the nucleus by a straight line that is fitted to the measured shifts of 27 sites. How well it ranks similar crystals hasn't been tested.", "Spin–orbit coupling is left out, which can move the gradients at and beside Hf and Sn. In our tests it moved some heavy elements' by next to nothing, and Bi's in Bi₂Se₃ by over half.", "The gradients are those of the magnetic state, whose order, uneven filling of the orbitals or slight distortion can give a site a gradient or an asymmetry that the structure's symmetry forbids."], "caution": "The crystal's structure or ground state is in some doubt; see the notes after the results.", "structure": {"cell": {"a": 7.599, "c": 3.904}, "sites": [["Sc", "2a", 0, 0, 0], ["Hf", "4h", 0.1612, 0.6612, 0.5], ["Sn", "4g", 0.3606, 0.8606, 0]], "relaxed_in": "r²SCAN", "starting_structure": "a calculated one from the Alexandria database"}, "values": {"sites": {"Sn": {"isomer_shift_mm_per_s": 1.69, "quadrupole_splitting_mm_per_s": -0.69, "Vzz_1e21_V_per_m2": 8.29, "asymmetry": 0.15, "Vzz_axis": "at right angles to c (towards a neighbouring Sn)", "contact_hyperfine_field_T": null}}}, "ground_state": {"method": "r²SCAN", "program": "dft", "energy_above_hull_meV_per_atom": 135, "magnetic_order": "ferromagnetic", "kind_of_order_is_decided_in_this_method": false}, "notes_on_the_results": {"notes": ["At Sn the calculation gives a contact hyperfine field of −7.8 T, counted as positive along the crystal's net spin moment.", "By Löwdin's projections, Sn's valence shell holds 1.29 s and 3.16 p electrons, of which the p orbital along the axis of Vzz holds 0.96 electrons, and the two across it 1.10 each on average. These counts move charge from anions to cations, so they compare only between sites with like neighbours, and to about 0.03 electron. In our tests an imbalance of under 0.2 electron followed the gradient poorly. In a few test crystals an s electron was worth about +3.6 mm/s of shift, and a p electron −0.4.", "The remaining notes are on the crystal's structure and ground state.", "The magnetic order is undecided, since the lowest states are too close to rank with confidence. DFT often gives a metal weak moments that the real one lacks, so this one's may not be real."]}, "run_times": {"this_property": ["r²SCAN single point with electric field gradients, 2 runs (10 atoms, spin-polarised): 71 s (792 k-points) and 2.5 min (1,782 k-points) on 16 vCPUs (Intel Xeon).", "r²SCAN single point (10 atoms, 400 k-points, spin-polarised): 1.7 min on 16 vCPUs (Intel Xeon).", "Together these used 86 vCPU-minutes."]}}